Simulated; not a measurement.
{"formula": "MoI3", "space_group": "P6_3/mcm", "property": "Bader charges", "method": {"name": "r²SCAN+U+rVV10 (U = 2.7 eV on Mo), with Bader's analysis of the density", "program": "our DFT code", "known_error": "In our tests on over 100 crystals, our DFT code's and VASP's mean charges of an element differed by 0.01 e in the median, and by about 0.3 e at most, in perchlorates, where our DFT code's match a calculation with all the electrons."}, "notes": ["A Bader charge is not an oxidation state: in a salt it's usually smaller, and in an alloy it also counts how the atoms share the space.", "Our own script averages the atoms' charges, and gives any maximum of the density on a bond between two like atoms of a non-metal or metalloid to those atoms.", "The values leave out spin–orbit coupling.", "The remaining notes are on the crystal's structure and ground state.", "r²SCAN+U+rVV10 can choose the wrong magnetic order, or give one to a crystal that really has none."], "caution": "The crystal's structure or ground state is in some doubt; see the notes after the results.", "structure": {"cell": {"a": 7.135, "c": 6.811}, "sites": [["Mo", "2b", 0, 0, 0], ["I", "6g", 0.3168, 0, 0.25]], "relaxed_in": "r²SCAN+U+rVV10 (U = 2.7 eV on Mo)", "starting_structure": "a calculated one from the Open Quantum Materials Database"}, "values": {"mean_charges_e": {"Mo": 1.22, "I": -0.41}, "mean_basin_volumes_Å3": {"Mo": 16.6, "I": 44.4}}, "ground_state": {"method": "r²SCAN+U+rVV10", "program": "our DFT code", "energy_above_hull_meV_per_atom": 26, "magnetic_order": "antiferromagnetic"}, "notes_on_the_results": {"notes": ["The remaining notes are on the crystal's structure and ground state.", "The crystal's relaxation began in space group Pmmn with 16 atoms in the primitive cell, and ended within 0.03 Å of the higher symmetry of space group P6_3/mcm.", "The crystal lies 26 meV per atom above another structure of this formula, one built by analogy with a form of CrI₃, in space group P3_112.", "A U works against bonds between atoms of Mo or W, and favours moments in their place. In this crystal, atoms of Mo or W have moments, and their polyhedra share edges or faces. Not all such neighbours really bond. But if these do, their moments, their couplings and the gap may be false, and a form with shorter bonds may be more stable.", "The gap in r²SCAN+U+rVV10 may be too narrow, but a U on Mo or W can also open a gap in a crystal that is really a metal."]}, "run_times": {"this_property": ["Our DFT code, r²SCAN+U+rVV10 single point with Bader charges (16 atoms, 64 k-points, spin-polarised): 52 s on 16 vCPUs (AMD EPYC)."]}}